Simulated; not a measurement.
{"formula": "C13H15Cl2NO3Ru", "space_group": "P-1", "property": "relaxed structure and formation energy", "method": {"name": "r²SCAN+rVV10", "program": "dft", "known_error": "On molecular and organic crystals with hydrogen in our tests, none with a Hubbard U, it put 14 formation energies 0.1 eV per atom below their measured enthalpies, and made volumes 5% too small, on average. Its competing phases and elements may have used any of our builds. Put on one zero, their energies agreed within 0.13 meV per atom in nine of ten, but about one magnetic run in fifty ended in another state."}, "notes": ["The hull is built from a list of measured and predicted phases of these elements, in the same method. Most of those were relaxed by a learned potential and then loosely by DFT, which in a few left the potential's cell as it was.", "In our tests the cohesive energies of 22 transition metals missed by 0.4 eV per atom on average, and a compound carries its elements' errors in proportion.", "The formation energy leaves out zero-point energy, which matters with so much hydrogen, and in our tests those of compounds rich in N–H bonds lay 0.06 to 0.19 eV per atom below their measured enthalpies.", "The cohesive energy is relative to free atoms, and not to free molecules.", "An organic compound can lie far above the hull and still keep, since its bonds change only over high barriers.", "The groups are judged by their atoms' distances, and leave out bonds to metals.", "A label such as H1 counts that element's sites, in the structure's order.", "The formation energy is relative to N₂ molecules, H₂ molecules, hcp Ru, graphite, O₂ molecules and Cl₂ molecules.", "Our list of phases has no other structure of this formula, so none was compared.", "In a crystal of molecules, the gap in r²SCAN+rVV10 was typically 35 to 45% narrower than by G₀W₀ in our tests."], "structure": {"cell": {"a": 7.943, "b": 8.362, "c": 11.314, "alpha": 84.5, "beta": 80.72, "gamma": 76.08}, "sites": [["N", "2i", 0.2216, 0.0315, 0.1288], ["H", "2i", -0.0226, 0.2078, 0.2876], ["H", "2i", 0.0336, 0.3374, 0.4605], ["H", "2i", 0.0958, 0.1043, 0.7196], ["H", "2i", 0.1197, 0.4958, 0.0444], ["H", "2i", 0.1223, 0.2596, 0.8881], ["H", "2i", 0.1, 0.0867, 0.1063], ["H", "2i", 0.1746, 0.8093, 0.3845], ["H", "2i", 0.2661, 0.6393, 0.8153], ["H", "2i", 0.2526, 0.4783, 0.647], ["H", "2i", 0.3136, 0.0545, 0.059], ["H", "2i", 0.3432, 0.4495, 0.8267], ["H", "2i", 0.381, 0.4117, 0.1471], ["H", "2i", 0.4074, 0.572, 0.3185], ["H", "2i", 0.4177, 0.8766, 0.6203], ["H", "2i", 0.4726, 1.0029, 0.7972], ["Ru", "2i", 0.2327, 0.7707, 0.1254], ["C", "2i", 0.0023, 0.7841, 0.2577], ["C", "2i", 0.0127, 0.3045, 0.8384], ["C", "2i", 0.1233, 0.5564, 0.1241], ["C", "2i", 0.1095, 0.1867, 0.3092], ["C", "2i", 0.141, 0.2588, 0.4066], ["C", "2i", 0.1538, 0.7353, 0.317], ["C", "2i", 0.2498, 0.0953, 0.235], ["C", "2i", 0.2724, 0.5087, 0.1822], ["C", "2i", 0.2875, 0.5987, 0.2792], ["C", "2i", 0.312, 0.2371, 0.4312], ["C", "2i", 0.354, 0.3202, 0.5289], ["C", "2i", 0.4203, 0.0692, 0.2611], ["C", "2i", 0.4505, 0.1394, 0.3589], ["O", "2i", 0.2183, 0.4321, 0.5787], ["O", "2i", 0.2909, 0.5387, 0.7724], ["O", "2i", 0.4989, 0.2897, 0.5599], ["Cl", "2i", 0.1915, 0.8568, 0.9176], ["Cl", "2i", 0.4564, 0.2487, 0.9434]], "relaxed_in": "r²SCAN+rVV10", "before_relaxation": {"source": "a measured one from the Crystallography Open Database", "space_group": "P-1", "cell": {"a": 8.056, "b": 8.634, "c": 11.505, "alpha": 86.6, "beta": 80.73, "gamma": 76.74}, "sites": [["N", "2i", 0.2226, 0.0341, 0.1247], ["H", "2i", 0.0054, 0.214, 0.2827], ["H", "2i", 0.0516, 0.326, 0.4482], ["H", "2i", 0.0769, 0.1094, 0.7126], ["H", "2i", 0.0998, 0.5139, 0.0673], ["H", "2i", 0.1139, 0.2441, 0.8735], ["H", "2i", 0.1193, 0.0867, 0.1071], ["H", "2i", 0.1741, 0.8145, 0.3749], ["H", "2i", 0.24, 0.622, 0.825], ["H", "2i", 0.2512, 0.465, 0.6338], ["H", "2i", 0.3028, 0.0544, 0.0653], ["H", "2i", 0.33, 0.47, 0.849], ["H", "2i", 0.345, 0.4438, 0.1564], ["H", "2i", 0.3712, 0.5866, 0.314], ["H", "2i", 0.4474, 0.8775, 0.6239], ["H", "2i", 0.4922, 0.9817, 0.792], ["Ru", "2i", 0.2289, 0.7816, 0.1245], ["C", "2i", 0.007, 0.8025, 0.2596], ["C", "2i", 0.018, 0.279, 0.8355], ["C", "2i", 0.114, 0.575, 0.1271], ["C", "2i", 0.1166, 0.1966, 0.3011], ["C", "2i", 0.1438, 0.265, 0.3995], ["C", "2i", 0.157, 0.7556, 0.3145], ["C", "2i", 0.25, 0.1037, 0.2299], ["C", "2i", 0.2586, 0.5318, 0.1817], ["C", "2i", 0.2752, 0.6209, 0.276], ["C", "2i", 0.31, 0.2421, 0.4252], ["C", "2i", 0.351, 0.3182, 0.527], ["C", "2i", 0.4154, 0.079, 0.2568], ["C", "2i", 0.4423, 0.1446, 0.3557], ["O", "2i", 0.2195, 0.425, 0.5807], ["O", "2i", 0.285, 0.5266, 0.7807], ["O", "2i", 0.489, 0.2878, 0.5595], ["Cl", "2i", 0.1895, 0.8485, 0.9204], ["Cl", "2i", 0.4625, 0.2471, 0.9432]]}}, "values": {"formation_energy_eV_per_atom": -0.317, "energy_above_hull_meV_per_atom": 167, "cohesive_energy_eV_per_atom": 4.83, "band_gap_eV": 2.83, "gap_is_direct": false, "least_direct_gap_eV": 2.91, "density_g_per_cm3": 1.87, "volume_Å3_per_atom": 10.26, "magnetic_order": "none", "covalent_groups_of_non_metals_per_formula_unit": {"C7H7NO2": 1, "C6H6": 1, "H2O": 1}, "dimensions_of_bonding": 0, "is_polar": false, "nearest_neighbours_Å": {"H–O": 0.97, "N–H": 1.02, "H–C": 1.08, "C–O": 1.22, "C–C": 1.38, "H–Cl": 2.14, "Ru–C": 2.16}, "neighbours": {"N": "2 H at 1.02 and 1.03 Å (108° apart), 1 C at 1.43 Å and 1 Ru at 2.17 Å (C–N–Ru 120°)", "H1, H2, H3, H4, H5, H7, H12, H13, H14 and H15": "1 C at 1.08 to 1.09 Å", "H6 and H10": "1 N at 1.02 to 1.03 Å, facing 1 Cl at 2.30 to 2.37 Å (N–H···Cl 148 to 164°)", "H8 and H11": "1 O at 0.97 to 0.98 Å, facing 1 Cl at 2.14 to 2.16 Å (O–H···Cl 175 to 178°)", "H9": "1 O at 1.00 Å, facing 1 O at 1.65 Å (O–H···O 172°)", "Ru": "6 C (2 at 2.16, 2 at 2.17 and 2 at 2.18 Å), 1 N at 2.17 Å and 2 Cl at 2.44 Å", "C1, C2, C3, C6, C8 and C9": "1 H at 1.08 Å, 2 C at 1.40 to 1.43 Å (C–C–C 120°) and 1 Ru at 2.16 to 2.18 Å", "C4, C5, C12 and C13": "1 H at 1.08 to 1.09 Å and 2 C at 1.38 to 1.40 Å (C–C–C 120 to 121°)", "C7": "2 C at 1.39 Å and 1 N at 1.43 Å", "C10": "3 C (2 at 1.40 and 1 at 1.48 Å)", "C11": "2 O at 1.22 and 1.33 Å (123° apart) and 1 C at 1.48 Å", "O1": "1 H at 1.00 Å and 1 C at 1.33 Å", "O2": "2 H at 0.97 and 0.98 Å (106° apart)", "O3": "1 C at 1.22 Å", "Cl1 and Cl2": "1 H at 2.14 to 2.16 Å (bonded to another atom) and 1 Ru at 2.44 Å"}, "lowest_mixture_of_other_formulas": [{"formula": "C", "share_of_atoms": 0.343}, {"formula": "(H3O)Cl·2H2O", "space_group": "Cc", "share_of_atoms": 0.314, "formation_energy_eV_per_atom": -1.036, "structure_is_from": "the Materials Project"}, {"formula": "NH4Cl", "space_group": "P-43m", "share_of_atoms": 0.171, "formation_energy_eV_per_atom": -0.706, "structure_is_from": "the Materials Project"}, {"formula": "CH4", "space_group": "I-43m", "share_of_atoms": 0.143, "formation_energy_eV_per_atom": -0.258, "structure_is_from": "the Materials Project"}, {"formula": "Ru", "share_of_atoms": 0.029}], "energy_above_that_mixture_meV_per_atom": 167}, "measured": ["Measured at an unlisted temperature: a = 8.056 Å, b = 8.634 Å, c = 11.505 Å, α = 86.60°, β = 80.73° and γ = 76.74° (Bacchi et al., Crystal Growth & Design, 2011; COD 4501241). The relaxed volume is 6.5% smaller. In the measured cell, the relaxed fractional coordinates put every atom but H within 0.22 Å of its measured place, and every H within 0.36 Å. A measured place of H is often rough, above all where it was found with X-rays, which hardly see H and put it too near the atom that it is bonded to."], "notes_on_the_results": {"notes": ["DFT reaches this structure both by itself and after a learned potential has taken the relaxation's first steps. No distortion of lower symmetry was looked for, except any that an order of spins or orbitals brings, so the crystal may be unstable against one.", "Its volume ends 7% smaller than in the measured structure from which it began. The calculation leaves out thermal and zero-point expansion.", "The strongest bonds, judged by their lengths, form separate RuC₁₃O₂NH₁₃Cl₂ and H₂O groups, and the shortest contact between those is H–O at 1.65 Å. Between atoms other than H it is O–O at 2.64 Å.", "No moments survive from a start with parallel spins.", "The band gap is indirect, from the zone-boundary point k = (0.5, 0.5, 0.5) to Γ. The least direct gap lies at a point near k = (0.04, 0.4, −0.02). Here k is in the reciprocal axes of the conventional cell."]}, "run_times": {"relaxation_and_ground_state": ["The learned potential PET-MAD, first guess at the structure, which DFT may not use (70 atoms): 84 s on 4 vCPUs (AMD EPYC).", "r²SCAN+rVV10 single point, 2 runs (70 atoms, 12 k-points, spin-polarised): 11 to 23 s each on 16 vCPUs.", "r²SCAN+rVV10 relaxation, 5 runs (70 atoms): from 21 s (18 k-points, 2 steps) to 83 s (18 k-points, 15 steps) on 16 vCPUs, summing to 3.8 min.", "r²SCAN+rVV10 single point with band energies, 3 runs (70 atoms, 18 k-points): from 24 s (bands at 17 k-points) to 1.7 min (bands at 75 k-points) on 16 vCPUs, summing to 2.6 min.", "Together these used 2.0 vCPU-hours."]}}